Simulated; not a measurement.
{"formula": "TmTe", "space_group": "Fm-3m", "property": "the electronic and static permittivities, Born charges and optical vibrations at Γ", "method": {"name": "the dielectric response, starting from the crystal as relaxed in HSEsol", "program": "Our DFT code for the ground state", "in_general": "Perturbation theory gives the electronic permittivity and, except in most magnets, the Born charges. Where it can't take the ground state's functional, another stands in. Harmonic vibrations give the ions' part. Against measurements, r²SCAN's electronic permittivity was typically 5% off (HSE06's 2%), at worst 31% high or 66% low, and the top frequency 3%. Across 120 crystals, r²SCAN's static permittivity was typically 4% off below 20, and 21% above. Our DFT code gives the electrons' response and force constants. A repeat uses VASP. Our own scripts take slopes where runs give only forces or Berry phases, impose symmetry and sum rules, find the modes, and apply Gonze and Lee's formulas.", "caveats": ["Its ground states have the 4f electrons of Tm in the valence, without multiplets, so a moment is a spin moment alone. The real Tm²⁺ ion also has a larger orbital moment."]}, "values": {"electronic_permittivity": null, "static_permittivity": null, "refractive_index": null, "birefringence": null, "lowest_optical_vibration_at_Γ_in_cm⁻¹": null, "highest_vibration_at_Γ_without_the_longitudinal_shift_in_cm⁻¹": null, "highest_vibration_at_Γ_with_the_longitudinal_shift_in_cm⁻¹": null}, "structure": {"cell": {"a": 6.325}, "sites": [["Tm", "4a", 0, 0, 0], ["Te", "4b", 0.5, 0.5, 0.5]], "relaxed_in": "HSEsol", "starting_structure": "a measured one from the Crystallography Open Database"}, "notes_on_the_results": {"notes": ["Permittivity: no result. Its electrons found their state only from a start with a U, so the response's own runs could settle in another."]}}